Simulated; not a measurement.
{"formula": "Ba5SrPd4", "space_group": "C2/m", "property": "Bader charges", "method": {"name": "r²SCAN, with Bader's analysis of the density", "program": "our DFT code", "known_error": "In our tests on over 100 crystals, our DFT code's and VASP's mean charges of an element differed by 0.01 e in the median, and by about 0.3 e at most, in perchlorates, where our DFT code's match a calculation with all the electrons."}, "notes": ["Sites are numbered by element in the order of the structure's list, and are given only where an element's atoms differ by 0.05 e or more.", "A Bader charge is not an oxidation state: in a salt it's usually smaller, and in an alloy it also counts how the atoms share the space.", "Our own script averages the atoms' charges, and gives any maximum of the density on a bond between two like atoms of a non-metal or metalloid to those atoms."], "caution": "Some of these results are doubtful; see the notes after them.", "structure": {"cell": {"a": 19.755, "b": 4.57, "c": 9.039, "beta": 104.01}, "sites": [["Ba", "2a", 0, 0, 0], ["Ba", "4i", 0.3357, 0, 0.6472], ["Ba", "4i", 0.3397, 0, 0.1784], ["Sr", "2c", 0, 0, 0.5], ["Pd", "4i", 0.1682, 0, 0.5955], ["Pd", "4i", 0.4996, 0, 0.7509]], "relaxed_in": "r²SCAN", "starting_structure": "a calculated one from the Alexandria database"}, "values": {"mean_charges_e": null}, "ground_state": {"method": "r²SCAN", "program": "our DFT code", "energy_above_hull_meV_per_atom": 53, "magnetic_order": "ferromagnetic", "kind_of_order_is_decided_in_this_method": false}, "notes_on_the_results": {"notes": ["A run for this analysis departs from the ground state's: a moment differs by 0.61 μB. So one of the two isn't converged, or they are in different states. For that reason its figures, which follow, don't count as the crystal's values.", "Bader charges, in e, as each element's mean: Ba +0.92, Sr +1.33 and Pd −1.48.", "Where an element's atoms differ, their charges by site are: Ba1 +0.78, Ba2 +1.02 and Ba3 +0.89.", "The atoms' regions have mean volumes, in Å³, of: Ba 41.5, Sr 21.7 and Pd 41.7.", "The remaining notes are on the crystal's structure and ground state.", "The magnetic order is undecided, since no order with opposed spins was tried. DFT often gives a metal weak moments that the real one lacks, so this one's may not be real."]}, "run_times": {"this_property": ["Our DFT code, r²SCAN single point with Bader charges (10 atoms, 240 k-points, spin-polarised): 63 s on 16 vCPUs (AMD EPYC)."]}}